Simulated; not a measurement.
{"material": "Rb3Cu8Se6", "space_group": "C2/m (12)", "method": "Plane-wave PAW DFT in our DFT code, on a perfect, fully ordered crystal, which may really be disordered, or stable only at another pressure or temperature. The main method, r²SCAN, relaxed it at 0 K within its space group, and searched its primitive cell for a lower electronic or magnetic state. Its Fermi surface is in r²SCAN, PBEsol, LAK (the meta-GGA of Lebeda, Aschebrock and Kümmel), HSE06 and r²SCAN with spin–orbit coupling, all from that structure and any moments, with no further search. Spin–orbit coupling is left out unless it's named. The interpolated bands were cut into sheets at a row of energies, for a thermal mean at 295 K, and Chambers's formula was summed over the electrons' semiclassical orbits on them, without magnetic breakdown. Except in any section on phonons, the scattering isn't calculated. Every state is assumed to have either the same mean free path λ or the same relaxation time, whose size then cancels from the weak-field Hall coefficient. In r²SCAN with spin–orbit coupling the sheets are the program's coarser ones, since the run with the usual ones failed. The Hall tensors for assumed scattering in r²SCAN, PBEsol, LAK, HSE06 and r²SCAN with spin–orbit coupling, at 295 and 0 K, and any bands' parts of them, come instead from further runs, in which our own code summed the weak-field limit of Chambers's formula over the sheets' triangles, with no orbits. Those sheets were cut at the usual accuracy.", "definitions": "The Hall tensor R is that of E = (R B) × J, and is negative for electrons. Its mean is a third of its trace. The Hall density is 1/|eR|, from that mean, and counts the carriers only for a single round pocket. ρλ is the resistivity times an equal path, and its mean is that of the mean conductivity. The Hall mobility is the size of the mean R over the mean resistivity, so in an anisotropic metal it mixes directions. It's left out where the anisotropy is extreme, or puts it above the mobility for every choice of axes. The ballistic conductance is per area of the named plane. x lies along a, y in the plane of a and b, and z at right angles to both.", "tests": "Our tests, as shares of a Hall tensor's largest component (or of 0.5e-10 m³/C, if that is more), for assumed scattering: in the main method, finer meshes and sheets moved about 4,000 metals' tensors at 0 K by a median 0.3%, about one in 100 by over 10%, and the worst by 56%. Our own sum over the triangles stands in for the orbits where the usual sheets failed, where ρλ differs over tenfold between directions, or where the tensors at 0 and 295 K lie very far apart. In PBEsol, VASP with BoltzTraP2 repeated 131 cells of up to 8 atoms within a median 2.5% for equal paths and 5% for equal times, though a tenth were over about 20% off, and the worst 73%. The finer settings moved the mean transverse magnetoresistance at 100 T nm by a median 0.3% of itself and up to 20%, where it's over 0.001%. HSE06's k-mesh is twice as coarse as the others', and neither it nor the phonons' meshes were tested.", "lab_check": "Our Hall coefficients missed their lab check, which was fixed beforehand for equal paths. In 15 nonmagnetic compounds at room temperature, two of them silicides and none an aluminide, the main method's differed from the measured ones by a median 59%, with one sign wrong, and 5 of 14 elements' signs were wrong too. For equal times the compounds' differed by 57%, with no sign wrong. With the phonons' own scattering they differed by 39%, with no sign wrong, in the 14 that gave a value. Most of the measurements are of films or were read off figures, and three doubtful ones were left out. Other studies of three of our worst misses, which we looked for only afterwards, differ from those used by up to tenfold and lie nearer to ours, so these figures may overstate our errors up to twofold.", "series": ["Crystals in C2/m with 2+2+2+2 Cu, 2+2+2 Se and 1+2 X in the primitive cell: Hall coefficients"], "doubts": ["Some of these results are doubtful; see the notes after them."], "with_the_phonons'_scattering": "Its phonons weren't calculated, so its stability is unchecked too.", "Hall_coefficient_at_295_K_for_assumed_scattering_1e-10_m3_C": {"r²SCAN": {"equal_mean_free_paths": {"xx": 21.0, "xz": 5.92, "yy": -30.3, "zx": 5.51, "zz": 26.9, "mean": 5.86}, "equal_relaxation_times": {"xx": 16.1, "xz": 6.14, "yy": -35.0, "zx": 2.14, "zz": 25.3, "mean": 2.12}}, "PBEsol": {"equal_mean_free_paths": {"xx": 19.9, "xz": 6.08, "yy": -22.4, "zx": 5.9, "zz": 26.1, "mean": 7.86}, "equal_relaxation_times": {"xx": 17.5, "xz": 6.43, "yy": -27.0, "zx": 4.82, "zz": 25.4, "mean": 5.31}}, "LAK": {"equal_mean_free_paths": {"xx": 21.9, "xz": 5.86, "yy": -32.6, "zx": 5.6, "zz": 27.6, "mean": 5.64}, "equal_relaxation_times": {"xx": 15.8, "xz": 5.83, "yy": -37.2, "zx": 1.28, "zz": 24.9, "mean": 1.2}}, "HSE06": {"equal_mean_free_paths": {"xx": 20.7, "xz": 7.54, "yy": -31.0, "zx": 4.92, "zz": 29.7, "mean": 6.45}, "equal_relaxation_times": {"xx": 14.1, "xz": 5.8, "yy": -36.6, "zx": 0.847, "zz": 23.3, "mean": 0.292}}, "r²SCAN with spin–orbit coupling": {"equal_mean_free_paths": {"xx": 19.2, "xz": 9.94, "yy": -26.2, "zx": 5.46, "zz": 32.3, "mean": 8.43}, "equal_relaxation_times": {"xx": 9.45, "xz": 7.43, "yy": -38.2, "zx": -2.1, "zz": 24.3, "mean": -1.49}}}, "its_mean_for_equal_paths": {"sign": "All 5 methods with a value have it positive, though they share that assumption.", "range_across_methods_1e-10_m3_C": 2.79, "as_percent_of_their_mean_size": 41.0, "equal_times_give_the_opposite_sign_in": ["r²SCAN with spin–orbit coupling"]}, "from_that_mean": {"r²SCAN": {"sign": "as of holes", "Hall_density_1e22_per_cm3": 1.06, "Hall_density_per_atom": 0.226, "Hall_mobility_for_each_nm_of_path_cm2_V_s": 1.08}, "PBEsol": {"sign": "as of holes", "Hall_density_1e22_per_cm3": 0.794, "Hall_density_per_atom": 0.169, "Hall_mobility_for_each_nm_of_path_cm2_V_s": 1.46}, "LAK": {"sign": "as of holes", "Hall_density_1e22_per_cm3": 1.11, "Hall_density_per_atom": 0.235, "Hall_mobility_for_each_nm_of_path_cm2_V_s": 1.03}, "HSE06": {"sign": "as of holes", "Hall_density_1e22_per_cm3": 0.968, "Hall_density_per_atom": 0.206}}, "by_band_in_r²SCAN_for_equal_paths": {"about": "The bands near the Fermi level, upwards in energy, but for those with next to no part. Two that a screw axis sticks together on a face of the zone count as one.", "bands": [{"percent_of_the_conductivity": 0.0, "part_of_the_mean_Hall_coefficient_1e-10_m3_C": 0.005}, {"percent_of_the_conductivity": 0.2, "part_of_the_mean_Hall_coefficient_1e-10_m3_C": 0.241}, {"percent_of_the_conductivity": 19.6, "part_of_the_mean_Hall_coefficient_1e-10_m3_C": 9.61}, {"percent_of_the_conductivity": 36.3, "part_of_the_mean_Hall_coefficient_1e-10_m3_C": -2.27}, {"percent_of_the_conductivity": 44.0, "part_of_the_mean_Hall_coefficient_1e-10_m3_C": -1.72}]}, "magnetoresistance": {"about": "The rise of the resistivity in a field, in % and to no finer than 0.001, for equal paths. It depends only on the field times the path. A mean is over fields and currents along x, y and z. These values have no lab check.", "transverse_mean": {"r²SCAN": {"100 T nm": 2.5, "1000 T nm": 59.0}, "PBEsol": {"100 T nm": 2.5, "1000 T nm": 60.0}, "LAK": {"100 T nm": 2.5, "1000 T nm": 58.0}, "HSE06": {"100 T nm": 2.5, "1000 T nm": 64.0}, "r²SCAN with spin–orbit coupling": {"100 T nm": 1.8, "1000 T nm": 53.0}}, "longitudinal_mean": {"r²SCAN": {"100 T nm": 2.2, "1000 T nm": 42.0}, "PBEsol": {"100 T nm": 2.0, "1000 T nm": 42.0}, "LAK": {"100 T nm": 2.2, "1000 T nm": 42.0}, "HSE06": {"100 T nm": 2.2, "1000 T nm": 45.0}, "r²SCAN with spin–orbit coupling": {"100 T nm": 1.5, "1000 T nm": 37.0}}, "in_r²SCAN_at_100_T_nm": {"field along x": {"current along x": 2.8, "current along y": 1.3, "current along z": 4.5}, "field along y": {"current along x": 1.7, "current along y": 0.13, "current along z": 1.6}, "field along z": {"current along x": 5.4, "current along y": 0.77, "current along z": 3.5}}}, "Fermi_surface": {"r²SCAN": {"rho_lambda_1e-16_ohm_m2": {"xx": 373.0, "xz": -203.0, "yy": 29.1, "zx": -203.0, "zz": 183.0, "mean": 54.3}, "mean_speed_1e5_m_s": 2.51, "ballistic_conductance_1e15_S_m2": {"(001)": 0.11, "(100)": 0.1, "(010)": 0.202, "(110)": 0.199, "(101)": 0.127, "(011)": 0.192, "(111)": 0.19}}, "PBEsol": {"rho_lambda_1e-16_ohm_m2": {"xx": 311.0, "xz": -159.0, "yy": 28.5, "zx": -159.0, "zz": 154.0, "mean": 53.8}, "mean_speed_1e5_m_s": 2.6, "ballistic_conductance_1e15_S_m2": {"(001)": 0.109, "(100)": 0.0991, "(010)": 0.205, "(110)": 0.202, "(101)": 0.125, "(011)": 0.195, "(111)": 0.192}}, "LAK": {"rho_lambda_1e-16_ohm_m2": {"xx": 410.0, "xz": -229.0, "yy": 29.6, "zx": -229.0, "zz": 199.0, "mean": 54.8}, "mean_speed_1e5_m_s": 2.43, "ballistic_conductance_1e15_S_m2": {"(001)": 0.11, "(100)": 0.101, "(010)": 0.199, "(110)": 0.196, "(101)": 0.129, "(011)": 0.19, "(111)": 0.188}}, "HSE06": {"rho_lambda_1e-16_ohm_m2": {"xx": 511.0, "xz": -295.0, "yy": 28.6, "zx": -295.0, "zz": 244.0, "mean": 54.6}, "mean_speed_1e5_m_s": 3.33, "ballistic_conductance_1e15_S_m2": {"(001)": 0.106, "(100)": 0.0975, "(010)": 0.203, "(110)": 0.2, "(101)": 0.124, "(011)": 0.194, "(111)": 0.192}}, "r²SCAN with spin–orbit coupling": {"rho_lambda_1e-16_ohm_m2": {"xx": 447.0, "xz": -248.0, "yy": 29.3, "zx": -248.0, "zz": 219.0, "mean": 57.1}, "mean_speed_1e5_m_s": 2.38, "ballistic_conductance_1e15_S_m2": {"(001)": 0.101, "(100)": 0.0926, "(010)": 0.2, "(110)": 0.196, "(101)": 0.118, "(011)": 0.188, "(111)": 0.184}}}, "at_0_K": {"Hall_coefficient_1e-10_m3_C": {"r²SCAN": {"equal_mean_free_paths": {"xx": 21.9, "xz": 8.24, "yy": -17.3, "zx": 7.6, "zz": 29.8, "mean": 11.5}, "equal_relaxation_times": {"xx": 17.6, "xz": 5.32, "yy": -23.5, "zx": 2.91, "zz": 24.4, "mean": 6.13}}, "PBEsol": {"equal_mean_free_paths": {"xx": 20.1, "xz": 7.11, "yy": -15.1, "zx": 7.1, "zz": 26.7, "mean": 10.6}, "equal_relaxation_times": {"xx": 18.6, "xz": 5.93, "yy": -19.8, "zx": 5.96, "zz": 24.1, "mean": 7.62}}, "LAK": {"equal_mean_free_paths": {"xx": 23.8, "xz": 8.25, "yy": -8.42, "zx": 8.26, "zz": 31.2, "mean": 15.5}, "equal_relaxation_times": {"xx": 17.6, "xz": 4.75, "yy": -22.5, "zx": 2.27, "zz": 23.8, "mean": 6.27}}, "HSE06": {"equal_mean_free_paths": {"xx": 20.8, "xz": 9.47, "yy": -5.14, "zx": 5.17, "zz": 32.6, "mean": 16.1}, "equal_relaxation_times": {"xx": 14.6, "xz": 6.06, "yy": -26.6, "zx": 1.07, "zz": 23.8, "mean": 3.93}}, "r²SCAN with spin–orbit coupling": {"equal_mean_free_paths": {"xx": 17.2, "xz": 14.2, "yy": 25.6, "zx": 3.9, "zz": 38.5, "mean": 27.1}, "equal_relaxation_times": {"xx": 6.61, "xz": 8.98, "yy": -17.6, "zx": -5.31, "zz": 26.3, "mean": 5.11}}}, "largest_change_of_a_component_with_finer_meshes_and_sheets_in_r²SCAN": {"equal_mean_free_paths": {"1e-10_m3_C": 0.47, "percent_of_the_largest_component": 1.6}, "equal_relaxation_times": {"1e-10_m3_C": 0.061, "percent_of_the_largest_component": 0.3}}}, "copper_calculated_likewise": {"Hall_coefficient_at_295_K_1e-10_m3_C": {"with_the_phonons'_scattering": {"r²SCAN": -0.399, "PBEsol": -0.389, "RPBE": -0.477}, "equal_mean_free_paths": {"r²SCAN": -0.357, "PBEsol": -0.358, "LAK": -0.35, "HSE06": -0.375}, "equal_relaxation_times": {"r²SCAN": -0.452, "PBEsol": -0.453, "LAK": -0.444, "HSE06": -0.472}}, "transverse_magnetoresistance_at_100_T_nm_percent": {"r²SCAN": 0.027, "PBEsol": 0.027, "LAK": 0.027, "HSE06": 0.028}}, "structure_in_r²SCAN": {"conventional_cell": {"lengths_A": [18.4658, 3.9877, 10.2444], "angles_deg": [90.0, 106.85, 90.0]}, "primitive_vectors_A": [[9.2329, -1.9939, 0.0], [9.2329, 1.9939, 0.0], [-2.9688, 0.0, 9.8048]], "fractional_sites": [["Rb", 0.0, 0.0, 0.0], ["Rb", 0.1903, 0.1903, 0.303], ["Rb", 0.8097, 0.8097, 0.697], ["Cu", 0.0181, 0.0181, 0.6357], ["Cu", 0.9819, 0.9819, 0.3643], ["Cu", 0.1973, 0.1973, 0.9108], ["Cu", 0.8027, 0.8027, 0.0892], ["Cu", 0.3954, 0.3954, 0.2176], ["Cu", 0.6046, 0.6046, 0.7824], ["Cu", 0.4232, 0.4232, 0.4676], ["Cu", 0.5768, 0.5768, 0.5324], ["Se", 0.1532, 0.1532, 0.65], ["Se", 0.8468, 0.8468, 0.35], ["Se", 0.3383, 0.3383, 0.9794], ["Se", 0.6617, 0.6617, 0.0206], ["Se", 0.4642, 0.4642, 0.7082], ["Se", 0.5358, 0.5358, 0.2918]]}, "notes_on_the_results": {"doubts": ["In HSE06 the program warned of a possible lower state, with a gap or unpaired spins, though true metals can get that warning too. None was searched for.", "In r²SCAN its ρλ differs 17-fold between directions, so a polycrystal's Hall coefficient can lie far from this mean.", "In HSE06 and r²SCAN with spin–orbit coupling it conducts so poorly in some direction that the Hall components with the current or the Hall voltage along it, and so their mean, may be numerically unsure."]}, "run_times": ["relaxation of the crystal in our DFT code, with no result as it ran out of memory: 870 s on 32 vCPUs (AMD EPYC).", "r²SCAN relaxation of the crystal, with a search for lower electronic states, in our DFT code (17 atoms): 106 s on one H100.", "r²SCAN Fermi sheets at 295 K, with their orbits in a magnetic field, in our DFT code (17 atoms): 383 s on 16 vCPUs (Intel Xeon).", "r²SCAN Fermi sheets at 0 K, with their orbits in a magnetic field, in our DFT code, 2 runs (17 atoms): 157 to 325 s each on 16 vCPUs (AMD EPYC).", "PBEsol Fermi sheets at 295 K, with their orbits in a magnetic field, in our DFT code (17 atoms): 442 s on 16 vCPUs (Intel Xeon).", "PBEsol Fermi sheets at 0 K, with their orbits in a magnetic field, in our DFT code (17 atoms): 150 s on 16 vCPUs (AMD EPYC).", "LAK Fermi sheets at 295 K, with their orbits in a magnetic field, in our DFT code (17 atoms): 385 s on 16 vCPUs (Intel Xeon).", "LAK Fermi sheets at 0 K, with their orbits in a magnetic field, in our DFT code (17 atoms): 146 s on 16 vCPUs (AMD EPYC).", "HSE06 Fermi sheets at 295 K, with their orbits in a magnetic field, in our DFT code (17 atoms): 2,096 s on 16 vCPUs (Intel Xeon).", "HSE06 Fermi sheets at 0 K, with their orbits in a magnetic field, in our DFT code (17 atoms): 782 s on 16 vCPUs (AMD EPYC).", "r²SCAN with spin–orbit coupling Fermi sheets at 295 K, with their orbits in a magnetic field, in our DFT code, in which at least one calculation stopped for want of memory, 2 runs: 531 to 719 s each on 16 vCPUs (Intel Xeon).", "r²SCAN with spin–orbit coupling Fermi sheets at 295 K, with their orbits in a magnetic field, in our DFT code (17 atoms): 242 s on 32 vCPUs (Intel Xeon).", "r²SCAN with spin–orbit coupling Fermi sheets at 0 K, with their orbits in a magnetic field, in our DFT code, in which at least one calculation stopped for want of memory: 633 s on 16 vCPUs (Intel Xeon).", "r²SCAN with spin–orbit coupling Fermi sheets at 0 K, with their orbits in a magnetic field, in our DFT code (17 atoms): 565 s on 32 vCPUs (Intel Xeon).", "r²SCAN Fermi sheets at 295 K, for the sum over their triangles, in our DFT code (17 atoms): 714 s on 16 vCPUs (Intel Xeon).", "PBEsol Fermi sheets at 295 K, for the sum over their triangles, in our DFT code (17 atoms): 599 s on 16 vCPUs (AMD EPYC).", "LAK Fermi sheets at 295 K, for the sum over their triangles, in our DFT code (17 atoms): 431 s on 16 vCPUs (AMD EPYC).", "HSE06 Fermi sheets at 295 K, for the sum over their triangles, in our DFT code (17 atoms): 2,140 s on 16 vCPUs (AMD EPYC).", "r²SCAN with spin–orbit coupling Fermi sheets at 295 K, for the sum over their triangles, in our DFT code, in which at least one calculation stopped for want of memory: 356 s on 16 vCPUs (Intel Xeon).", "r²SCAN with spin–orbit coupling Fermi sheets at 295 K, for the sum over their triangles, in our DFT code, in which at least one calculation stopped for want of memory (17 atoms): 1,140 s on 32 vCPUs (Intel Xeon).", "r²SCAN with spin–orbit coupling Fermi sheets at 295 K, for the sum over their triangles, in our DFT code (17 atoms): 1,488 s on 32 vCPUs (AMD EPYC).", "r²SCAN Fermi sheets at 0 K, for the sum over their triangles, in our DFT code (17 atoms): 276 s on 16 vCPUs (AMD EPYC)."]}